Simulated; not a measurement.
{"formula": "CuAlF6", "space_group": "R-3", "property": "dielectric response", "method": {"name": "r²SCAN finite displacements for the vibrations and the Born charges, by forces and Berry phases, and HSE06 perturbation theory for the electronic permittivity, at 0 K, in its magnetic order", "program": "dft", "known_error": "In our tests of this method on magnetic insulators in which HSE06 gave a value, most of them with a U, the electronic permittivity was typically 5% from the measured one (12 crystals, whose mean errors reached 10%), and the static one typically 7% (15, many measured at room temperature, whose mean errors reached 21%)."}, "notes": ["Perturbation theory here doesn't take r²SCAN with spin, so the electronic permittivity is HSE06's, on the same structure.", "The indices and the reflectance, at normal incidence, hold well below the gap and above the vibrations, and the polarisability is by Clausius and Mossotti's relation. A single permittivity is a mean over directions, and the single index and the reflectance follow from the mean electronic permittivity. The principal indices are listed lowest first, and the birefringence is their spread.", "Tensors have x along a and y in the plane of a and b, and a Born tensor is that of the atom at its site's listed position, with a row for each direction of the field.", "The listed frequencies are harmonic, at Γ and transverse, with each degenerate set given once. Stability away from Γ wasn't calculated.", "The remaining notes are on the crystal's structure and ground state.", "r²SCAN can choose the wrong magnetic order, or give one to a crystal that really has none."], "caution": "The crystal's structure or ground state is in some doubt; see the notes after the results.", "values": {"static_permittivity": 6.1, "electronic_permittivity": 2.74, "ionic_permittivity": 3.36, "refractive_index": 1.66, "principal_refractive_indices": [1.646, 1.646, 1.674], "birefringence": 0.029, "reflectance_below_the_gap": 0.061, "electronic_polarisability_Å3_per_formula_unit": 7.45, "static_permittivity_tensor": [[5.76, 0, 0], [0, 5.76, 0], [0, 0, 6.78]], "electronic_permittivity_tensor": [[2.71, 0, 0], [0, 2.71, 0], [0, 0, 2.8]], "born_charges_e": [{"site": "Cu", "mean": 2.59, "tensor": [[2.55, -0.09, 0], [0.09, 2.55, 0], [0, 0, 2.67]]}, {"site": "Al", "mean": 3.66, "tensor": [[3.5, 1.08, 0], [-1.08, 3.5, 0], [0, 0, 3.99]]}, {"site": "F", "mean": -1.04, "tensor": [[-1.17, -0.48, 0.55], [-0.15, -0.84, 0.28], [0.49, 0.41, -1.11]]}], "infrared_active_frequencies_cm-1": [211, 261, 290, 297, 455, 459, 570, 583], "permittivity_that_each_adds": [0.18, 0.44, 0.32, 0.77, 0.35, 0.04, 0.52, 0.73], "other_optical_frequencies_cm-1": [162, 247, 326, 351, 475, 636], "highest_polar_longitudinal_frequency_cm-1": 735}, "structure": {"cell": {"a": 4.801, "c": 12.782}, "sites": [["Cu", "3a", 0, 0, 0], ["Al", "3b", 0, 0, 0.5], ["F", "18f", 0.0078, 0.3796, 0.248]], "relaxed_in": "r²SCAN", "starting_structure": "a calculated one from the Alexandria database"}, "ground_state": {"method": "r²SCAN", "program": "dft", "energy_above_hull_meV_per_atom": 37, "magnetic_order": "ferromagnetic"}, "notes_on_the_results": {"notes": ["Of the 3.36 that the ions add to the mean permittivity, 0.77 comes from the vibration at 297 cm⁻¹ (kinetic energy 47% F, 36% Cu and 17% Al), 0.73 from that at 583 cm⁻¹ (78% F and 18% Al) and 0.52 from that at 570 cm⁻¹ (74% F and 22% Al). The lowest vibration that adds 0.1 or more is at 211 cm⁻¹ (95% F), and adds 0.18. The polar vibrations' mean frequency, weighted by what each adds and taken over inverse squares, is 342 cm⁻¹.", "The lowest optical vibration's kinetic energy is 100% F, and the highest one's 100% F.", "The structure's symmetry forbids piezoelectricity.", "For comparison, the crystal was relaxed again and calculated wholly in PBEsol, with a U of 7 eV on Cu. Its volume there is 1.4% larger. Its gap on the k-mesh is then 1.49 eV. That gives a mean electronic permittivity of 3.95 and a static one of 7.64, with the lowest vibration at 150 cm⁻¹. That relaxation, and any run in PBEsol with phonons or Berry phases, count in this record's times, but not in its values.", "The remaining notes are on the crystal's structure and ground state.", "Without a U, the gap in r²SCAN of a compound with moments on an open d shell can be several times too narrow."]}, "run_times": {"this_property": ["r²SCAN finite-difference Γ-point phonons with their ground state (8 atoms, 6×6×6 k-mesh, spin-polarised): 1.9 min on 16 vCPUs (Intel Xeon).", "r²SCAN single point with Berry-phase polarisation, 9 runs (8 atoms, 6×6×6 k-mesh, spin-polarised): 5 to 15 s each on 4 vCPUs (AMD EPYC), summing to 2.0 min.", "HSE06 single point (8 atoms, 4×4×4 k-mesh, spin-polarised): 10 s on 16 vCPUs (Intel Xeon).", "HSE06 DFPT permittivity and Born charges with their ground state (8 atoms, 4×4×4 k-mesh, further k-points of its own for the field's response, spin-polarised): 1.7 min on 16 vCPUs (Intel Xeon).", "PBEsol+U single point, 2 runs (8 atoms, spin-polarised): 5 s (5×5×5 k-mesh) and 14 s (448 k-points) on 4 vCPUs (Intel Xeon).", "PBEsol+U relaxation (8 atoms, 5×5×5 k-mesh, spin-polarised, 7 steps): 17 s on 4 vCPUs (Intel Xeon).", "PBEsol+U single point with band energies, 3 runs (8 atoms, 448 k-points, spin-polarised): from 16 s (bands at 45 k-points) to 33 s (bands at 147 k-points) on 4 vCPUs (Intel Xeon), summing to 65 s.", "PBEsol+U DFPT Γ-point phonons, permittivity and Born charges with their ground state (8 atoms, 6×6×6 k-mesh, further k-points of its own for the field's response, spin-polarised): 31 s on 16 vCPUs (Intel Xeon).", "Together these used 82 vCPU-minutes."]}}